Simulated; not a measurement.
{"formula": "CsUO3Cl", "space_group": "P2_1/m", "property": "electric field gradients and quadrupole couplings", "method": {"name": "r²SCAN", "program": "dft", "known_error": "In our tests on 74 crystals, 83 quadrupole couplings of various elements lay typically 10% from the measured ones, and within 25% four times in five, though small ones can be far off."}, "notes": ["The gradients are for atoms at rest. Vzz is the tensor's principal value of largest size. A coupling is the size of eQVzz/h, for the isotope's tabulated quadrupole moment Q (Stone, IAEA, INDC(NDS)-0833, 2021). A site's number counts its element's sites in the structure's order. The gradients are calculated with harder PAW data than usual, which can change the gradients at elements other than U by about a tenth.", "Spin–orbit coupling is left out, which can move the gradients at and beside U. In our tests it moved some heavy elements' by next to nothing, and Bi's in Bi₂Se₃ by over half.", "The remaining notes are on the crystal's structure and ground state.", "Where empty 5f levels set the gap, that in r²SCAN can be far narrower than a hybrid functional's, and we haven't tested it against measurement.", "With spin–orbit coupling a gap in r²SCAN is usually too narrow, so it needn't be nearer the real one than the gap without."], "caution": "Some of these results are doubtful; see the notes after them.", "values": {"sites": {"Cs": {"Vzz_1e21_V_per_m2": -6.51, "asymmetry": 0.18, "isotope": "133Cs", "quadrupole_coupling_size_MHz": 0.54, "highest_NQR_line_MHz": 0.115}, "U": {"Vzz_1e21_V_per_m2": 59.8, "asymmetry": 0.9, "Vzz_axis": "towards a neighbouring O"}, "O1": {"Vzz_1e21_V_per_m2": 1.37, "asymmetry": 0.37, "isotope": "17O", "quadrupole_coupling_size_MHz": 0.85, "highest_NQR_line_MHz": 0.248}, "O2": {"Vzz_1e21_V_per_m2": -3.31, "asymmetry": 0.07, "isotope": "17O", "quadrupole_coupling_size_MHz": 2.05, "highest_NQR_line_MHz": 0.614}, "O3": {"Vzz_1e21_V_per_m2": 1.4, "asymmetry": 0.39, "isotope": "17O", "quadrupole_coupling_size_MHz": 0.868, "highest_NQR_line_MHz": 0.253}, "Cl": {"Vzz_1e21_V_per_m2": -5.47, "asymmetry": 0.39, "isotope": "35Cl", "quadrupole_coupling_size_MHz": 10.8, "highest_NQR_line_MHz": 5.54}}}, "structure": {"cell": {"a": 7.835, "b": 4.138, "c": 8.89, "beta": 105.58}, "sites": [["Cs", "2e", 0.148, 0.25, 0.2527], ["U", "2e", 0.3815, 0.25, 0.8309], ["O", "2e", 0.175, 0.25, 0.8894], ["O", "2e", 0.5529, 0.25, 0.0815], ["O", "2e", 0.5742, 0.25, 0.7548], ["Cl", "2e", 0.7796, 0.25, 0.4082]], "relaxed_in": "r²SCAN", "starting_structure": "a measured one from the Crystallography Open Database"}, "ground_state": {"method": "r²SCAN", "program": "dft", "energy_above_hull_meV_per_atom": 0, "magnetic_order": "none"}, "notes_on_the_results": {"notes": ["Where the asymmetry is near 1, Vzz's sign and axis say little."]}, "run_times": {"this_property": ["r²SCAN single point with electric field gradients (12 atoms, 144 k-points, 800 eV cutoff): 1.9 min on 4 vCPUs (AMD EPYC)."]}}